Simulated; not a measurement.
{"series": "Ions by the loss of OSiMe3 from P(OSiMe3)X2, in the gas", "what_changes": "the ligand X", "about": "These values are gathered from the members' own records, and the series may have further members that aren't given here. A pair of members is compared in the methods that have both. The methods disagree on it if two put it in opposite orders, each by more than any stated margin, and it's otherwise too close to tell if one is within that margin. Signs are counted likewise. A percentage is null where the mean size is within the margin. Agreement between methods doesn't show that they're right.", "quantities": [{"quantity": "the threshold at 0 K of dissociative attachment, with the electron on what is lost, in eV", "methods_and_checks": ["A threshold is the least energy that an electron has to bring for the parts at rest, with no barrier or resonance calculated, and a negative one means that the step gives out energy. Single points in PySCF, in a triple-zeta basis with diffuse functions (quadruple zeta for CCSD(T)), on ωB97X-D3(BJ) structures, with a shared spin–orbit shift and, unless the value is vertical, zero-point energy. A member may never have been made. Each ion has the lowest form that any start reached. Other isomers weren't searched for, and may lie lower. Thresholds of attachment aren't checked against measurements."], "members": [{"member": "e⁻ + PH2(OSiMe3) → PH2 + OSiMe3⁻ (X = H)", "ωB97M-V": 1.1, "PBE0-D3(BJ)": 1.06, "r²SCAN-D4": 0.89, "B2GP-PLYP-D3(BJ)": 1.01, "CCSD(T)": 0.94}, {"member": "e⁻ + PMe2(OSiMe3) → PMe2 + OSiMe3⁻ (X = Me)", "ωB97M-V": 1.44, "PBE0-D3(BJ)": 1.37, "r²SCAN-D4": 1.23, "B2GP-PLYP-D3(BJ)": 1.35, "CCSD(T)": 1.32}, {"member": "e⁻ + PCl2(OSiMe3) → PCl2 + OSiMe3⁻ (X = Cl)", "ωB97M-V": 1.57, "PBE0-D3(BJ)": 1.5, "r²SCAN-D4": 1.38, "B2GP-PLYP-D3(BJ)": 1.5, "CCSD(T)": 1.44}], "agreement": {"margin": 0.05, "all methods": {"on_each_member's_sign": {"agree": 3, "disagree": 0}, "on_each_pair's_order": {"agree": 3, "disagree": 0}}, "PBE0-D3(BJ) against ωB97M-V": {"on_each_member's_sign": {"agree": 3, "disagree": 0}, "on_each_pair's_order": {"agree": 3, "disagree": 0}, "mean_difference": -0.06, "mean_absolute_difference_as_percent_of_the_mean_size": 4.4, "mean_absolute_difference_in_changes_between_members_as_percent_of_their_mean_size": 6.4}, "r²SCAN-D4 against ωB97M-V": {"on_each_member's_sign": {"agree": 3, "disagree": 0}, "on_each_pair's_order": {"agree": 3, "disagree": 0}, "mean_difference": -0.203, "mean_absolute_difference_as_percent_of_the_mean_size": 14.8, "mean_absolute_difference_in_changes_between_members_as_percent_of_their_mean_size": 4.3}, "B2GP-PLYP-D3(BJ) against ωB97M-V": {"on_each_member's_sign": {"agree": 3, "disagree": 0}, "on_each_pair's_order": {"agree": 3, "disagree": 0}, "mean_difference": -0.0833, "mean_absolute_difference_as_percent_of_the_mean_size": 6.1, "mean_absolute_difference_in_changes_between_members_as_percent_of_their_mean_size": 4.3}, "CCSD(T) against ωB97M-V": {"on_each_member's_sign": {"agree": 3, "disagree": 0}, "on_each_pair's_order": {"agree": 3, "disagree": 0}, "mean_difference": -0.137, "mean_absolute_difference_as_percent_of_the_mean_size": 10.0, "mean_absolute_difference_in_changes_between_members_as_percent_of_their_mean_size": 8.5}}}, {"quantity": "the threshold at 0 K of dissociative ionisation, in eV", "methods_and_checks": ["A threshold is the least energy that an electron has to bring for the parts at rest, with no barrier or resonance calculated, and a negative one means that the step gives out energy. Single points in PySCF, in a triple-zeta basis with diffuse functions (quadruple zeta for CCSD(T)), on ωB97X-D3(BJ) structures, with a shared spin–orbit shift and, unless the value is vertical, zero-point energy. A member may never have been made. Each ion has the lowest form that any start reached. Other isomers weren't searched for, and may lie lower. The check that follows covers only the members that are marked as within it. On 16 measured thresholds of dissociative ionisation (of halomethanes, three hydrides and three carbonyls), ωB97M-V is off by a mean of 0.25 eV (2.1%), which passes the limit of 3% that was set beforehand, as do its trends."], "members": [{"member": "e⁻ + PH2(OSiMe3) → PH2⁺ + OSiMe3 + 2 e⁻ (X = H)", "ωB97M-V": 13.67, "PBE0-D3(BJ)": 13.79, "r²SCAN-D4": 13.82, "B2GP-PLYP-D3(BJ)": 13.77, "CCSD(T)": 13.78}, {"member": "e⁻ + PMe2(OSiMe3) → PMe2⁺ + OSiMe3 + 2 e⁻ (X = Me)", "ωB97M-V": 12.09, "PBE0-D3(BJ)": 12.08, "r²SCAN-D4": 12.04, "B2GP-PLYP-D3(BJ)": 12.23, "CCSD(T)": 12.31}, {"member": "e⁻ + PCl2(OSiMe3) → PCl2⁺ + OSiMe3 + 2 e⁻ (X = Cl)", "ωB97M-V": 12.96, "PBE0-D3(BJ)": 12.94, "r²SCAN-D4": 12.84, "B2GP-PLYP-D3(BJ)": 13.06, "CCSD(T)": 13.08}], "agreement": {"margin": 0.05, "all methods": {"on_each_member's_sign": {"agree": 3, "disagree": 0}, "on_each_pair's_order": {"agree": 3, "disagree": 0}}, "PBE0-D3(BJ) against ωB97M-V": {"on_each_member's_sign": {"agree": 3, "disagree": 0}, "on_each_pair's_order": {"agree": 3, "disagree": 0}, "mean_difference": 0.03, "mean_absolute_difference_as_percent_of_the_mean_size": 0.4, "mean_absolute_difference_in_changes_between_members_as_percent_of_their_mean_size": 8.9}, "r²SCAN-D4 against ωB97M-V": {"on_each_member's_sign": {"agree": 3, "disagree": 0}, "on_each_pair's_order": {"agree": 3, "disagree": 0}, "mean_difference": -0.00667, "mean_absolute_difference_as_percent_of_the_mean_size": 0.8, "mean_absolute_difference_in_changes_between_members_as_percent_of_their_mean_size": 17.1}, "B2GP-PLYP-D3(BJ) against ωB97M-V": {"on_each_member's_sign": {"agree": 3, "disagree": 0}, "on_each_pair's_order": {"agree": 3, "disagree": 0}, "mean_difference": 0.113, "mean_absolute_difference_as_percent_of_the_mean_size": 0.9, "mean_absolute_difference_in_changes_between_members_as_percent_of_their_mean_size": 2.5}, "CCSD(T) against ωB97M-V": {"on_each_member's_sign": {"agree": 3, "disagree": 0}, "on_each_pair's_order": {"agree": 3, "disagree": 0}, "mean_difference": 0.15, "mean_absolute_difference_as_percent_of_the_mean_size": 1.2, "mean_absolute_difference_in_changes_between_members_as_percent_of_their_mean_size": 7.0}}}, {"quantity": "the threshold at 0 K of dissociative attachment, with the electron on what remains, in eV", "methods_and_checks": ["A threshold is the least energy that an electron has to bring for the parts at rest, with no barrier or resonance calculated, and a negative one means that the step gives out energy. Single points in PySCF, in a triple-zeta basis with diffuse functions (quadruple zeta for CCSD(T)), on ωB97X-D3(BJ) structures, with a shared spin–orbit shift and, unless the value is vertical, zero-point energy. A member may never have been made. Each ion has the lowest form that any start reached. Other isomers weren't searched for, and may lie lower. Thresholds of attachment aren't checked against measurements."], "members": [{"member": "e⁻ + PH2(OSiMe3) → PH2⁻ + OSiMe3 (X = H)", "ωB97M-V": 2.76, "PBE0-D3(BJ)": 2.66, "r²SCAN-D4": 2.54, "B2GP-PLYP-D3(BJ)": 2.87, "CCSD(T)": 2.78}, {"member": "e⁻ + PMe2(OSiMe3) → PMe2⁻ + OSiMe3 (X = Me)", "ωB97M-V": 3.73, "PBE0-D3(BJ)": 3.63, "r²SCAN-D4": 3.55, "B2GP-PLYP-D3(BJ)": 3.81, "CCSD(T)": 3.74}, {"member": "e⁻ + PCl2(OSiMe3) → PCl2⁻ + OSiMe3 (X = Cl)", "ωB97M-V": 2.84, "PBE0-D3(BJ)": 2.76, "r²SCAN-D4": 2.73, "B2GP-PLYP-D3(BJ)": 2.93, "CCSD(T)": 2.86}], "agreement": {"margin": 0.05, "all methods": {"on_each_member's_sign": {"agree": 3, "disagree": 0}, "on_each_pair's_order": {"agree": 3, "disagree": 0}}, "PBE0-D3(BJ) against ωB97M-V": {"on_each_member's_sign": {"agree": 3, "disagree": 0}, "on_each_pair's_order": {"agree": 3, "disagree": 0}, "mean_difference": -0.0933, "mean_absolute_difference_as_percent_of_the_mean_size": 3.0, "mean_absolute_difference_in_changes_between_members_as_percent_of_their_mean_size": 2.1}, "r²SCAN-D4 against ωB97M-V": {"on_each_member's_sign": {"agree": 3, "disagree": 0}, "on_each_pair's_order": {"agree": 3, "disagree": 0}, "mean_difference": -0.17, "mean_absolute_difference_as_percent_of_the_mean_size": 5.5, "mean_absolute_difference_in_changes_between_members_as_percent_of_their_mean_size": 11.3}, "B2GP-PLYP-D3(BJ) against ωB97M-V": {"on_each_member's_sign": {"agree": 3, "disagree": 0}, "on_each_pair's_order": {"agree": 3, "disagree": 0}, "mean_difference": 0.0933, "mean_absolute_difference_as_percent_of_the_mean_size": 3.0, "mean_absolute_difference_in_changes_between_members_as_percent_of_their_mean_size": 3.1}, "CCSD(T) against ωB97M-V": {"on_each_member's_sign": {"agree": 3, "disagree": 0}, "on_each_pair's_order": {"agree": 3, "disagree": 0}, "mean_difference": 0.0167, "mean_absolute_difference_as_percent_of_the_mean_size": 0.5, "mean_absolute_difference_in_changes_between_members_as_percent_of_their_mean_size": 1.0}}}]}